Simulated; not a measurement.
{"formula": "C11H14O4", "space_group": "P2_1", "property": "refractive index and optical absorption", "method": {"name": "r²SCAN+rVV10 by independent particles, moved to HSE06's gap, without excitons, local fields, phonons or spin–orbit coupling", "program": "dft", "known_error": "In our tests on three crystals of molecules or rare-gas atoms the refractive index was 6 to 9% too high, partly because their relaxed cells are denser than the measured ones."}, "notes": ["The onsets rest on HSE06's gap, which is too narrow in such crystals, and leave out excitons, which lower a real edge and so take back much of that error, or reverse it. In our two tests, that gap lay 0.3 and 0.4 eV above the measured edge of absorption.", "Coordinates of k are in the reciprocal axes of the conventional cell.", "The remaining notes are on the crystal's structure and ground state.", "In a crystal of molecules, the gap in r²SCAN+rVV10 was typically 35 to 45% narrower than by G₀W₀ in our tests."], "structure": {"cell": {"a": 6.65, "b": 6.616, "c": 10.851, "beta": 99.56}, "sites": [["C", "2a", 0.0271, 0, 0.1777], ["C", "2a", 0.101, 0.1534, 0.0919], ["C", "2a", 0.1076, 0.5698, 0.3565], ["C", "2a", 0.1134, 0.6876, 0.4633], ["C", "2a", 0.2636, 0.4536, 0.1719], ["C", "2a", 0.2673, 0.5777, 0.2882], ["C", "2a", 0.2793, 0.813, 0.5031], ["C", "2a", 0.3268, 0.1352, 0.0827], ["C", "2a", 0.4225, 0.2841, 0.184], ["C", "2a", 0.4327, 0.7056, 0.3277], ["C", "2a", 0.4394, 0.8214, 0.4351], ["H", "2a", -0.022, 0.4737, 0.3237], ["H", "2a", -0.0126, 0.6813, 0.5153], ["H", "2a", 0.0107, 0.1377, -0.0012], ["H", "2a", 0.0645, 0.8484, 0.1488], ["H", "2a", 0.1027, 0.0221, 0.2743], ["H", "2a", 0.254, 0.4083, 0.8803], ["H", "2a", 0.2855, 0.9037, 0.5868], ["H", "2a", 0.2939, 0.5536, 0.0955], ["H", "2a", 0.2921, 0.746, 0.8297], ["H", "2a", 0.3626, 0.0772, 0.9113], ["H", "2a", 0.3838, -0.019, 0.1005], ["H", "2a", 0.4298, 0.2095, 0.2752], ["H", "2a", 0.4309, 0.4189, 0.5345], ["H", "2a", 0.4426, 0.2148, 0.7251], ["O", "2a", 0.072, 0.3555, 0.1365], ["O", "2a", 0.1875, 0.5152, 0.825], ["O", "2a", 0.3658, 0.1997, 0.9637], ["O", "2a", 0.3855, 0.8624, 0.8289]], "relaxed_in": "r²SCAN+rVV10", "starting_structure": "a measured one from the Crystallography Open Database"}, "values": {"refractive_index_at_long_wavelengths": 1.69, "electronic_permittivity": 2.87, "refractive_index_at_589_nm": 1.72, "refractive_index_at_589_nm_by_polarisation": {"at 48° from c": 1.69, "along b": 1.69, "at 39° from a": 1.78}, "birefringence_at_long_wavelengths": 0.086, "birefringence_at_589_nm": 0.095, "abbe_number": 35, "onset_of_direct_absorption_at_1_per_μm_eV": 5.4, "onset_above_band_gap_eV": 0.05, "onset_of_direct_absorption_at_10_per_μm_eV": 5.49, "direct_absorption_at_589_nm_per_μm": 0, "efficiency_of_an_ideal_solar_cell_0.5_μm_thick_by_direct_absorption_percent": 0.0}, "ground_state": {"method": "r²SCAN+rVV10", "program": "dft", "energy_above_hull_meV_per_atom": 192, "magnetic_order": "none"}, "notes_on_the_results": {"notes": ["Every transition is moved up by 0.87 eV, which makes the least direct gap 5.40 eV, as in HSE06. The band gap in HSE06 is 5.36 eV, and without phonons nothing is absorbed between the two.", "The transition across r²SCAN+rVV10's least direct gap, at the zone-boundary point k = (0.5, 0, −0.5), is weak: its Kane energy 2|p|²/m is 0.16 eV, as a mean over polarisations. The first transition at that point whose mean Kane energy is 1 eV or more lies 0.49 eV higher. But absorption is strong just above that gap, so the transition across the least direct gap doesn't describe the edge.", "The polarisations' onsets lie close together: their spread, from where one reaches 1 per μm to where all do, is 0.04 eV.", "Up to 12 eV, the mean ε₂, smoothed by 0.1 eV, has a peak of 5.7 at 6.0 eV.", "The remaining notes are on the crystal's structure and ground state.", "Its volume ends 5% smaller than in the measured structure from which it began. The calculation leaves out thermal and zero-point expansion."]}, "run_times": {"this_property": ["HSE06 single point with band energies (58 atoms, 12 k-points, bands at 6 k-points): 21 s on 16 vCPUs (AMD EPYC).", "r²SCAN+rVV10 single point with independent-particle optics (58 atoms, 36 k-points, 18-point k-mesh for the optics, 207 bands, k·p interpolation between the k-points): 41 s on 16 vCPUs (Intel Xeon).", "r²SCAN+rVV10 single point with independent-particle optics (58 atoms, 36 k-points, 1 k-point for the optics, 88 empty bands): 24 s on 16 vCPUs (AMD EPYC).", "Together these used 23 vCPU-minutes."]}}